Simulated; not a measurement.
{"formula": "PdPt7Cu4", "space_group": "P-3m1", "property": "Bader charges", "method": {"name": "r²SCAN, with Bader's analysis of the density", "program": "our DFT code", "known_error": "In our tests on over 100 crystals, our DFT code's and VASP's mean charges of an element differed by 0.01 e in the median, and by about 0.3 e at most, in perchlorates, where our DFT code's match a calculation with all the electrons."}, "notes": ["Sites are numbered by element in the order of the structure's list, and are given only where an element's atoms differ by 0.05 e or more.", "A Bader charge is not an oxidation state: in a salt it's usually smaller, and in an alloy it also counts how the atoms share the space.", "Our own script averages the atoms' charges, and gives any maximum of the density on a bond between two like atoms of a non-metal or metalloid to those atoms.", "Electrons between the atoms, as in an electride, count as an atom's unless the density has a maximum there.", "The values leave out spin–orbit coupling."], "caution": "The crystal's structure or ground state is in some doubt; see the notes after the results.", "values": {"mean_charges_e": {"Pd": 0.09, "Pt": -0.22, "Cu": 0.36}, "charges_of_unlike_sites_e": {"Pt1": -0.33, "Pt2": -0.19, "Pt3": -0.22, "Pt4": -0.19}, "mean_basin_volumes_Å3": {"Pd": 14.2, "Pt": 16.1, "Cu": 10.7}}, "structure": {"cell": {"a": 2.725, "c": 26.423}, "sites": [["Pd", "1a", 0, 0, 0], ["Pt", "1b", 0, 0, 0.5], ["Pt", "2c", 0, 0, 0.2482], ["Pt", "2d", "1/3", "2/3", 0.0888], ["Pt", "2d", "1/3", "2/3", 0.34], ["Cu", "2d", "1/3", "2/3", 0.5804], ["Cu", "2d", "1/3", "2/3", 0.8315]], "relaxed_in": "r²SCAN", "starting_structure": "a calculated one from the Alexandria database"}, "ground_state": {"method": "r²SCAN", "program": "our DFT code", "energy_above_hull_meV_per_atom": 19, "magnetic_order": "ferromagnetic", "kind_of_order_is_decided_in_this_method": false}, "notes_on_the_results": {"notes": ["The remaining notes are on the crystal's structure and ground state.", "The magnetic order is undecided, since the lowest states are too close to rank with confidence. DFT often gives a metal weak moments that the real one lacks, so this one's may not be real."]}, "run_times": {"this_property": ["Our DFT code, r²SCAN single point with Bader charges (12 atoms, 648 k-points, spin-polarised): 36 s on 16 vCPUs (AMD EPYC)."]}}